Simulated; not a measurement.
{"formula": "C11H21NO7", "space_group": "P2_1", "property": "Bader charges", "method": {"name": "r²SCAN+rVV10, with Bader's analysis of the density", "program": "our DFT code", "known_error": "In our tests on over 100 crystals, our DFT code's and VASP's mean charges of an element differed by 0.01 e in the median, and by about 0.3 e at most, in perchlorates, where our DFT code's match a calculation with all the electrons."}, "notes": ["Sites are numbered by element in the order of the structure's list, and are given only where an element's atoms differ by 0.05 e or more.", "A Bader charge is not an oxidation state: in a salt it's usually smaller, and in an alloy it also counts how the atoms share the space.", "Our own script averages the atoms' charges, and gives any maximum of the density on a bond between two like atoms of a non-metal or metalloid to those atoms.", "The remaining notes are on the crystal's structure and ground state.", "In a crystal of molecules, the gap in r²SCAN+rVV10 was typically 35 to 45% narrower than by G₀W₀ in our tests."], "structure": {"cell": {"a": 4.951, "b": 7.866, "c": 16.761, "beta": 95.74}, "sites": [["C", "2a", 0.0224, 0, 0.1908], ["C", "2a", 0.0199, 0.1829, 0.1619], ["C", "2a", 0.0638, 0.4549, 0.557], ["C", "2a", 0.0884, 0.3352, 0.6985], ["C", "2a", 0.1074, 0.1972, 0.8349], ["C", "2a", 0.1202, 0.3754, 0.87], ["C", "2a", 0.2003, 0.4809, 0.4822], ["C", "2a", 0.2245, 0.3544, 0.6222], ["C", "2a", 0.2279, 0.1996, 0.7542], ["C", "2a", 0.3577, 0.7916, 0.6453], ["C", "2a", 0.4206, 0.9522, 0.6915], ["H", "2a", 0.1065, 0.6572, 0.1751], ["H", "2a", 0.0154, 0.9867, 0.704], ["H", "2a", 0.0923, 0.4627, 0.9777], ["H", "2a", 0.1261, 0.7996, 0.3157], ["H", "2a", 0.0873, 0.5691, 0.4415], ["H", "2a", 0.1216, 0.262, 0.2094], ["H", "2a", 0.1363, 0.1914, 0.1097], ["H", "2a", 0.2375, 0.9617, 0.2027], ["H", "2a", 0.1941, 0.7177, 0.0291], ["H", "2a", 0.2116, 0.3579, 0.452], ["H", "2a", 0.1757, 0.7295, 0.6623], ["H", "2a", 0.2406, 0.9663, 0.8694], ["H", "2a", 0.2677, 0.23, 0.5968], ["H", "2a", 0.3109, 0.707, 0.9105], ["H", "2a", 0.3345, 0.4126, 0.882], ["H", "2a", 0.3289, 0.8235, 0.5815], ["H", "2a", 0.4093, 0.5238, 0.4965], ["H", "2a", 0.424, 0.4145, 0.6349], ["H", "2a", 0.4708, 0.6169, 0.0443], ["H", "2a", 0.4442, 0.2296, 0.7651], ["H", "2a", 0.4702, 0.2051, 0.3453], ["O", "2a", -0.0055, 0.3781, 0.9423], ["O", "2a", 0.1053, 0.4959, 0.7372], ["O", "2a", 0.1641, 0.008, 0.4361], ["O", "2a", 0.2477, 0.7485, 0.8563], ["O", "2a", 0.2515, 0.0845, 0.8896], ["O", "2a", 0.3055, 0.6289, 0.0068], ["O", "2a", 0.3453, 0.5087, 0.2965], ["N", "2a", 0.2067, 0.0343, 0.7165]], "relaxed_in": "r²SCAN+rVV10", "starting_structure": "a measured one from the Crystallography Open Database"}, "values": {"mean_charges_e": {"C": 0.49, "H": 0.21, "O": -1.21, "N": -1.33}, "charges_of_unlike_sites_e": {"C1": 0.51, "C2": 0.51, "C3": 1.02, "C4": 0.53, "C5": 0.53, "C6": 0.53, "C7": -0.08, "C8": -0.04, "C9": 0.38, "C10": -0.05, "C11": 1.52, "H1": 0.04, "H2": 0.5, "H3": 0.64, "H4": 0.04, "H5": 0.04, "H6": 0.05, "H7": 0.04, "H8": 0.01, "H9": 0.64, "H10": 0.07, "H11": 0.08, "H12": 0.63, "H13": 0.05, "H14": 0.62, "H15": 0.03, "H16": 0.04, "H17": 0.08, "H18": 0.08, "H19": 0.65, "H20": 0.05, "H21": 0.06, "O1": -1.2, "O2": -1.12, "O3": -1.22, "O4": -1.18, "O5": -1.2, "O6": -1.28, "O7": -1.28}, "mean_basin_volumes_Å3": {"C": 7.1, "H": 5.2, "O": 16.9, "N": 12.1}}, "ground_state": {"method": "r²SCAN+rVV10", "program": "our DFT code", "energy_above_hull_meV_per_atom": 152, "magnetic_order": "none"}, "notes_on_the_results": {"notes": ["The basins leave out 2% of the cell, where the density is under 0.001 electrons per bohr³.", "The remaining notes are on the crystal's structure and ground state.", "Its volume ends 6% smaller than in the measured structure from which it began. The calculation leaves out thermal and zero-point expansion."]}, "run_times": {"this_property": ["Our DFT code, r²SCAN+rVV10 single point with Bader charges (80 atoms, 64 k-points): 50 s on 16 vCPUs (Intel Xeon)."]}}